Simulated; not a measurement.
{"formula": "LiBaBiS3", "space_group": "Pnma", "property": "effective masses", "method": {"name": "r²SCAN without spin–orbit coupling or phonons, as the bare bands' conductivity masses, averaged over each edge's carriers at 300 K", "program": "The DFT code and BoltzTraP2 26.3.1", "known_error": "Without spin–orbit coupling, masses in compounds of Tl, Pb, Bi, Po or At can be far off, and in our tests on two lead chalcogenides were about four times the measured ones or more."}, "notes": ["A carrier's mass is the harmonic mean over directions.", "The distance to the next band is the least at one k-point, among the states within 0.1 eV of the edge.", "Spin–orbit coupling on its heavy atoms can change the masses markedly.", "Coordinates of k are in the reciprocal axes of the conventional cell.", "The remaining notes are on the crystal's structure and ground state.", "Without spin–orbit coupling, the gap in r²SCAN of a compound of Pb, Bi or Po can be far wider than the real one, as it is in PbTe and Bi₂Te₃.", "With spin–orbit coupling a gap in r²SCAN is usually too narrow, so it needn't be nearer the real one than the gap without."], "values": {"electron_mass_mₑ": 0.37, "electron_masses_by_direction_mₑ": {"along a": 0.17, "along b": 0.49, "along c": 8.3}, "electron_density_of_states_mass_mₑ": 0.9, "effective_density_of_conduction_states_at_300_K_per_cm3": 2.1e+19, "conduction_bottom_at": "Γ", "distance_to_the_next_conduction_band_eV": 0.0, "hole_mass_mₑ": 0.48, "hole_masses_by_direction_mₑ": {"along a": 0.32, "along c": 0.58, "along b": 0.71}, "hole_density_of_states_mass_mₑ": 0.76, "effective_density_of_valence_states_at_300_K_per_cm3": 1.7e+19, "valence_top_at": "near k = (0, 0.27, 0)", "distance_to_the_next_valence_band_eV": 0.39}, "structure": {"cell": {"a": 10.474, "b": 4.16, "c": 13.619}, "sites": [["Li", "4c", 0.2456, 0.25, 0.2208], ["Ba", "4c", 0.2557, 0.25, 0.4959], ["Bi", "4c", 0.0045, 0.25, 0.7483], ["S", "4c", 0.0584, 0.25, 0.1159], ["S", "4c", 0.2528, 0.25, 0.8196], ["S", "4c", 0.4318, 0.25, 0.1145]], "relaxed_in": "r²SCAN", "starting_structure": "a guess, made by putting other elements into another crystal's structure, and relaxing or resizing it with learned potentials"}, "ground_state": {"method": "r²SCAN", "program": "dft", "energy_above_hull_meV_per_atom": 0, "magnetic_order": "none"}, "run_times": {"this_property": ["r²SCAN single point with band energies, 6 runs (24 atoms, 20 k-points): from 8 s (bands at 27 k-points) to 35 s (bands at 320 k-points) on 16 vCPUs (AMD EPYC), summing to 2.4 min.", "r²SCAN single point with band energies (24 atoms, 20 k-points, bands at 1 k-point): 29 s on 4 vCPUs (Intel Xeon).", "BoltzTraP2, band interpolation and Boltzmann transport (24 atoms, 6 bands, 617 irreducible k-points): 9 s on 4 vCPUs (AMD EPYC).", "Together these used 40 vCPU-minutes."]}}